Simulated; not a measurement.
{"formula": "GaCrS3", "space_group": "Pnma", "property": "orbital make-up of the electronic states", "method": {"name": "r²SCAN, with Löwdin's projections of the states", "program": "our DFT code", "known_error": "In our tests on 61 crystals, our DFT code and VASP agreed within 0.05 eV on a centre and 1 point on a share nine times in ten, but another choice of orbitals often changes a share by 10 to 60% of itself, and typically moves a centre by 0.1 eV, or by 0.3 for an early metal's d and 0.7 for a metal's p."}, "notes": ["Our DFT code projects the states on free atoms' orbitals, made orthogonal by Löwdin's method, and our own script averages over energy, so counts and shares are approximate.", "A shell's centre is the mean energy of the middle 80% of its filled states, over all its element's atoms, and its marks are the means around their 10% and 90% points. Its count includes its share of the bonds, so a formally empty shell has one too.", "Energies are from the valence-band top, and states are counted down to −17 eV. A shell may have gaps between its marks, so its centre is a mean and needn't be a level. Weight in a distant band can pull a mark far out, and the centre too.", "The shares of the highest filled and the lowest empty state are means over any states that are degenerate with them. Those within 0.3 eV can differ, since a flatter band nearby can outweigh that state.", "The rest of the states lies in shells that aren't named, such as most elements' outer s, or in no orbital, as between the atoms. Most metals' empty p shells aren't projected on, so their neighbours' counts and shares take in part of that weight.", "The remaining notes are on the crystal's structure and ground state.", "r²SCAN can choose the wrong magnetic order, or give one to a crystal that really has none."], "caution": "The crystal's structure or ground state is in some doubt; see the notes after the results.", "values": {"filled_shells": {"Ga 4s": {"electrons_per_atom": 1.0, "centre_eV": -7.62, "lower_mark_eV": -13.5, "upper_mark_eV": -3.5}, "Ga 4p": {"electrons_per_atom": 1.7, "centre_eV": null, "lower_mark_eV": null, "upper_mark_eV": -1.8}, "Cr 3d": {"electrons_per_atom": 4.7, "centre_eV": -1.82, "lower_mark_eV": -4.9, "upper_mark_eV": -0.5}, "S 3p": {"electrons_per_atom": 4.6, "centre_eV": -2.52, "lower_mark_eV": -5.1, "upper_mark_eV": -0.7}}, "shares_within_0.3_eV_of_the_valence_band_top_percent": {"S 3p": 73, "Cr 3d": 23, "Ga 4p": 1, "the rest": 3}, "shares_within_0.3_eV_of_the_conduction_band_bottom_percent": {"Cr 3d": 57, "S 3p": 26, "Ga 4s": 3, "Ga 4p": 3, "the rest": 11}, "shares_of_the_highest_filled_state_percent": {"S 3p": 68, "Cr 3d": 29, "the rest": 2}, "shares_of_the_lowest_empty_state_percent": {"Cr 3d": 61, "S 3p": 17, "Ga 4s": 5, "Ga 4p": 4, "the rest": 13}}, "structure": {"cell": {"a": 9.783, "b": 3.586, "c": 11.881}, "sites": [["Ga", "4c", 0.2345, 0.25, 0.2042], ["Cr", "4c", 0.404, 0.25, 0.8903], ["S", "4c", 0.2615, 0.25, 0.3932], ["S", "4c", 0.4065, 0.25, 0.683], ["S", "4c", 0.4266, 0.25, 0.0953]], "relaxed_in": "r²SCAN", "starting_structure": "a calculated one from the Open Quantum Materials Database"}, "ground_state": {"method": "r²SCAN", "program": "our DFT code", "energy_above_hull_meV_per_atom": 0, "magnetic_order": "antiferromagnetic"}, "notes_on_the_results": {"notes": ["Part of Ga 4p lies far down, among the s bands, which pull its lower mark down to −12.9 eV, and can pull its centre too, which comes out at −6.42 eV, so neither is given as a value.", "The remaining notes are on the crystal's structure and ground state.", "Without a U, the gap in r²SCAN of a compound with moments on an open d shell can be several times too narrow."]}, "run_times": {"this_property": ["Our DFT code, r²SCAN single point with density of states (20 atoms, 63 k-points, 480-point k-mesh for the density of states, spin-polarised): 79 s on 16 vCPUs (AMD EPYC)."]}}